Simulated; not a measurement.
{"formula": "NaGaP", "space_group": "C2/m", "property": "spin–orbit splittings at the band edges", "method": {"name": "r²SCAN with spin–orbit coupling", "program": "dft", "known_error": "In our tests on 11 semiconductors with no atom heavier than tellurium, r²SCAN's split-off energies were typically 5% under the measured ones (in Carrier and Wei, arXiv:cond-mat/0403409), while its gaps are usually too narrow, and its spin splittings have had only one test against measurement (Sakano et al., arXiv:1205.3005)."}, "notes": ["The bands, and so the gap, were made self-consistent with spin–orbit coupling, with no atom moved.", "The crystal has an inversion, which with time reversal keeps every level twofold, so no band's spins are split.", "Coordinates of k are in the reciprocal axes of the conventional cell."], "values": {"r²SCAN_gap_without_the_coupling_eV": 0.77, "r²SCAN_gap_with_the_coupling_eV": 0.77, "valence_top_at": "near k = (0.97, 0.08, −0.01)", "conduction_bottom_at": "near k = (0.56, 0, −0.13)", "valence_spin_splitting_meV": 0, "valence_spin_splitting_coefficient_α_eV_Å": 0, "conduction_spin_splitting_meV": 0, "conduction_spin_splitting_coefficient_α_eV_Å": 0}, "structure": {"cell": {"a": 9.583, "b": 3.865, "c": 7.024, "beta": 100.09}, "sites": [["Na", "4i", 0.125, 0, 0.3443], ["Ga", "4i", 0.3812, 0, 0.0511], ["P", "4i", 0.1783, 0, 0.7708]], "relaxed_in": "r²SCAN", "starting_structure": "a calculated one from the Alexandria database"}, "ground_state": {"method": "r²SCAN", "program": "dft", "energy_above_hull_meV_per_atom": 0, "magnetic_order": "none"}, "notes_on_the_results": {"notes": ["Without the coupling, neither edge is a threefold level that lies clear of the other bands, so no split-off energy is given.", "The remaining notes are on the crystal's structure and ground state.", "At its size, the gap in r²SCAN is typically 20 to 40% too narrow, by our tests, and can be under half the real one."]}, "run_times": {"this_property": ["r²SCAN+SOC single point with band energies (6 atoms, 120 k-points, with a search for the band edges over many further k-points): 4 s on 16 vCPUs (AMD EPYC)."]}}